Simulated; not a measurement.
{"formula": "RbAgMgS2", "space_group": "Cmme", "property": "Bader charges", "method": {"name": "r²SCAN+rVV10, with Bader's analysis of the density", "program": "our DFT code", "known_error": "In our tests on over 100 crystals, our DFT code's and VASP's mean charges of an element differed by 0.01 e in the median, and by about 0.3 e at most, in perchlorates, where our DFT code's match a calculation with all the electrons."}, "notes": ["A Bader charge is not an oxidation state: in a salt it's usually smaller, and in an alloy it also counts how the atoms share the space.", "Our own script averages the atoms' charges, and gives any maximum of the density on a bond between two like atoms of a non-metal or metalloid to those atoms.", "The remaining notes are on the crystal's structure and ground state.", "r²SCAN+rVV10 puts Cu's and Ag's filled d levels too high, so such a compound's gap is typically 0.6 to 1.1 eV too narrow, and can close."], "values": {"mean_charges_e": {"Rb": 0.84, "Ag": 0.21, "Mg": 1.66, "S": -1.35}, "mean_basin_volumes_Å3": {"Rb": 28.6, "Ag": 23.5, "Mg": 6.0, "S": 34.2}}, "structure": {"cell": {"a": 6.096, "b": 13.746, "c": 6.038}, "sites": [["Rb", "4g", 0, 0.25, 0.2318], ["Ag", "4c", 0, 0, 0], ["Mg", "4b", 0.25, 0, 0.5], ["S", "8m", 0, 0.1101, 0.6997]], "relaxed_in": "r²SCAN+rVV10", "starting_structure": "a calculated one from the Alexandria database"}, "ground_state": {"method": "r²SCAN+rVV10", "program": "our DFT code", "energy_above_hull_meV_per_atom": 4, "magnetic_order": "none"}, "run_times": {"this_property": ["Our DFT code, r²SCAN+rVV10 single point with Bader charges (10 atoms, 144 k-points): 33 s on 4 vCPUs (Intel Xeon)."]}}